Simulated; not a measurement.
{"formula": "NH4Sb4F13", "space_group": "I-4", "property": "refractive index and optical absorption", "method": {"name": "r²SCAN by independent particles, moved to HSE06's gap, without excitons, local fields, phonons or spin–orbit coupling", "program": "dft", "known_error": "In our tests on three crystals of molecules or rare-gas atoms the refractive index was 6 to 9% too high, partly because their relaxed cells are denser than the measured ones."}, "notes": ["If p, d or f levels of Sb form a band edge, spin–orbit coupling mixes them, which can brighten a weak or forbidden transition, though not one that parity forbids.", "The onsets rest on HSE06's gap, which is too narrow in such crystals, and leave out excitons, which lower a real edge and so take back much of that error, or reverse it. In our two tests, that gap lay 0.3 and 0.4 eV above the measured edge of absorption.", "Coordinates of k are in the reciprocal axes of the conventional cell.", "The remaining notes are on the crystal's structure and ground state.", "In a crystal of molecules, the gap in r²SCAN was typically 35 to 45% narrower than by G₀W₀ in our tests."], "structure": {"cell": {"a": 9.541, "c": 6.489}, "sites": [["N", "2a", 0, 0, 0], ["H", "8g", 0.0362, 0.0787, 0.0926], ["Sb", "8g", 0.0234, 0.7012, 0.497], ["F", "2c", 0, 0.5, 0.25], ["F", "8g", 0.0833, 0.6327, 0.9044], ["F", "8g", 0.0728, 0.1502, 0.6554], ["F", "8g", 0.0961, 0.2316, 0.2725]], "relaxed_in": "r²SCAN", "starting_structure": "a calculated one from the Open Quantum Materials Database"}, "values": {"refractive_index_at_long_wavelengths": 1.64, "electronic_permittivity": 2.69, "refractive_index_at_589_nm": 1.66, "refractive_index_at_589_nm_by_polarisation": {"across c": 1.65, "along c": 1.68}, "birefringence_at_long_wavelengths": 0.026, "birefringence_at_589_nm": 0.029, "abbe_number": 40, "onset_of_direct_absorption_at_1_per_μm_eV": 6.31, "onset_above_band_gap_eV": 0.24, "onset_of_direct_absorption_at_10_per_μm_eV": 6.56, "direct_absorption_at_589_nm_per_μm": 0, "efficiency_of_an_ideal_solar_cell_0.5_μm_thick_by_direct_absorption_percent": 0.0}, "ground_state": {"method": "r²SCAN", "program": "dft", "energy_above_hull_meV_per_atom": 0, "magnetic_order": "none"}, "notes_on_the_results": {"notes": ["Every transition is moved up by 0.86 eV, which makes the least direct gap 6.30 eV, as in HSE06. The band gap in HSE06 is 6.07 eV, and without phonons nothing is absorbed between the two.", "The transition across r²SCAN's least direct gap, at a point near k = (0, 0, 0.47), is weak: its Kane energy 2|p|²/m is 0.24 eV, as a mean over polarisations (0.00 across c and 0.72 along c). The first transition at that point whose mean Kane energy is 1 eV or more lies 0.31 eV higher.", "The polarisations' onsets lie close together: their spread, from where one reaches 1 per μm to where all do, is 0.04 eV.", "Up to 13 eV, the mean ε₂, smoothed by 0.1 eV, has peaks of 4.2 at 7.2 eV and 2.9 at 9.0 eV.", "Spin–orbit coupling, which is left out, narrows the band gap by 0.05 eV, but hardly changes the least direct one."]}, "run_times": {"this_property": ["HSE06 single point with band energies (22 atoms, 3×3×3 k-mesh, bands at 6 k-points): 41 s on 16 vCPUs (Intel Xeon).", "r²SCAN single point with independent-particle optics (22 atoms, 81 k-points, 145 bands, k·p interpolation between the k-points): 84 s on 4 vCPUs (Intel Xeon).", "r²SCAN single point with independent-particle optics (22 atoms, 81 k-points, 1 k-point for the optics, 41 empty bands): 37 s on 4 vCPUs (Intel Xeon).", "Together these used 19 vCPU-minutes."]}}